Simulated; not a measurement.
{"formula": "AgCu3O4", "space_group": "P4_2/m", "property": "magnetic ground state among collinear orders", "method": {"name": "r²SCAN+U (U = 3 eV on Cu)", "program": "dft", "known_error": "It can choose the wrong order, or give one to a crystal that really has none, and on three antiferromagnets of divalent Cu in our tests, r²SCAN with a U made the strongest coupling 1.3 to 1.9 times the measured one. Its competing phases and elements may have used one too. Put on one zero, their energies agreed within 0.13 meV per atom in nine of ten, but about one magnetic run in fifty ended in another state."}, "notes": ["The moments are spins alone, and a site's is that within a sphere whose radius is about 0.4 of its atom's shortest bond.", "A label such as Cu1 counts that element's sites, in the structure's order.", "Where Cu is beyond divalent, the gap and the moments can be false: r²SCAN with a U gave both to LaCuO₃, whose films are paramagnetic metals (Wang et al., arXiv:2504.07369, 2025)."], "caution": "Some of these results are doubtful; see the notes after them.", "structure": {"cell": {"a": 5.633, "c": 5.497}, "sites": [["Ag", "2e", 0, 0, 0.25], ["Cu", "2c", 0, 0.5, 0], ["Cu", "4j", 0.4455, 0.2616, 0], ["O", "8k", 0.1958, 0.3331, 0.2381]], "relaxed_in": "r²SCAN+U (U = 3 eV on Cu)", "starting_structure": "a calculated one, made by putting other elements into a structure from the Materials Project or the Crystallography Open Database and relaxing it with the learned potential PET-OMat"}, "values": {"magnetic_order": "antiferromagnetic", "kind_of_order_is_decided_in_this_method": true, "net_moment_μB_per_formula_unit": 0.0, "site_moments_μB": {"Ag": [0.31, -0.31], "Cu1": [0.64, -0.64], "Cu2": [0.59, -0.59], "O": [0.19, -0.19, 0.03, -0.03]}, "list_of_orders": [{"order": "the ground state's order (spins opposed in none of the Cu2–Cu2 pairs at 2.71 Å, none of the Ag–Ag pairs at 2.74 Å, half of the Cu1–Cu2 pairs at 2.84 Å, all of the Cu2–Cu2 pairs at 3.07 Å and half of the Ag–Cu1 pairs at 3.14 Å)", "energy_meV_per_magnetic_atom": -18.4}, {"order": "Ag opposed to Cu (spins opposed in none of the Cu2–Cu2 pairs at 2.71 Å, none of the Ag–Ag pairs at 2.74 Å, none of the Cu1–Cu2 pairs at 2.84 Å, none of the Cu2–Cu2 pairs at 3.07 Å and all of the Ag–Cu1 pairs at 3.14 Å)", "energy_meV_per_magnetic_atom": 0}, {"order": "spins opposed in all of the Cu2–Cu2 pairs at 2.71 Å, half of the Ag–Ag pairs at 2.74 Å, none of the Cu1–Cu2 pairs at 2.84 Å, none of the Cu2–Cu2 pairs at 3.07 Å and half of the Ag–Cu1 pairs at 3.14 Å", "energy_meV_per_magnetic_atom": 0.4}]}, "ground_state": {"method": "r²SCAN+U", "program": "dft", "energy_above_hull_meV_per_atom": 43}, "notes_on_the_results": {"notes": ["By their coarse meshes of k-points, the list's energies can be several meV off.", "Spins are parallel out to 2.75 Å, and opposed in half of the Cu1–Cu2 pairs at 2.85 Å and in all of the Cu2–Cu2 pairs at 3.01 Å.", "This is the lowest state found from 37 collinear starts. The list's distances and energies, per Cu, are from rougher runs with fewer k-points, on the structure relaxed from parallel spins. With the two compared states relaxed and with the full k-points, this state lies 22 meV per Cu below the state that parallel spins led to. Some spins of a parallel start turned over by themselves, so there is no relaxed parallel state to compare with. The list leaves out further states, from +1.9 up. In the list, the state at 0 is a metal.", "In its magnetic order, a distortion shifts atoms by up to 0.02 Å, which is averaged out in the structure that is given.", "The electrons with a U may settle in several states, and this is the lowest that a search found in this cell.", "The crystal has moments on Ag, which has no U, and in our tests on such compounds the gap in r²SCAN+U was typically a third of HSE06's."]}}